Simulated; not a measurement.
{"fragment": "ScCp", "formula": "ScC5H5", "abbreviations": {"Cp": "cyclopentadienyl, C5H5"}, "face": "ScSi(010)", "about": "Part of a network of reactions for the thermal atomic layer deposition of ScSi on itself. The slab was cut from the crystal at rev-vdW-DF2's lattice (a = 3.975, b = 9.870, c = 3.658 Å), and is 7.6 Å thick, with its lowest 50% of atoms held and Sc and Si outermost. In rev-vdW-DF2 it had the lowest surface energy of 26 endings of 9 low-index faces that aren't polar, each in its smallest cell, at chemical potentials midway between those of the film's equilibria with its two neighbouring solids. In rev-vdW-DF2's tests of this slab with Cl, CO and an adatom, a finer k-mesh than the energies' moved an energy of adsorption by up to 0.01 eV (0.6%), a wider cell (where the site was the same) by 0.007 eV (0.3%), and more held layers by 0.02 eV (1.1%), where the percentages are of those energies' mean size. Its low work function can bring the program's warning of density in the vacuum, but 7.5 Å more vacuum moved the energies of HN(CH₃)₂, CH₃ and Br by at most 0.001 eV (0.1% of their binding).", "method": "Plane-wave PAW DFT. rev-vdW-DF2 made the structures and vibrations, from starts that learned potentials proposed, and r²SCAN+rVV10, optB88-vdW and RPBE are single points on those structures. optB88-vdW is close kin to rev-vdW-DF2, so their agreement shows little, and RPBE has no dispersion, so it binds large fragments too weakly. A star marks what is adsorbed. Each fragment is alone in its cell on a clean face, where a film that grows is crowded and rough. Energies are electronic, with no zero-point energy unless they say so. The slab is Sc32Si32, with its lowest 32 atoms held, in a cell of 1.16 nm² by 25 Å, with a dipole correction. Its k-mesh is 2×2 shifted for structures and 3×3 for energies, which are extrapolated from a Gaussian smearing of 0.2 eV. Each energy had a search for lower electronic states. rev-vdW-DF2's also tested for a magnet, and the other methods have spin only where it found one. Free molecules and solids were relaxed in rev-vdW-DF2 too, in cells and meshes of their own, and each method has one cutoff for them and the slab. Atoms count as bonded within 1.22 times the sum of their covalent radii plus 0.1 Å, and hollows of different stacking aren't told apart. Wavenumbers are with the slab held still, so by the reduced mass the stretch of a bond to one of its atoms is too low, by up to about half where that atom is much the lighter.", "search": "The learned potential PET-MAD relaxed 112 starts, which were made by docking it at random sites. It then tried 96 changes to the lowest. Another learned potential relaxed 144 more starts. DFT relaxed 5 of the proposed structures.", "known_errors": ["Against 9 binding energies of H, O and small molecules on Ru, Rh and Ir, derived from measurements, the mean absolute error was 0.33 eV (29% of the mean size) in rev-vdW-DF2, 0.49 (43%) in r²SCAN+rVV10, 0.33 (29%) in optB88-vdW and 0.29 (25%) in RPBE. In rev-vdW-DF2, all of them were too strong. RPBE's error is mostly that of NH₃ and two alkanes, which it binds too weakly or not at all. In rev-vdW-DF2, 7 differences between them of over 0.2 eV (0.61 on average) were 25% off, and 100% had the right sign. So rev-vdW-DF2 missed our pass mark (0.2 eV and 25%, with differences under 50% off and 85% right in sign). Trends between faces are barely tested. No measured case had a halogen, a precursor or a large ligand, or was on Mo or a compound.", "In all 26 whole reactions that were checked against tabulated enthalpies (of metal halides, carbonyls and RuO₄), all four methods put the way from the gaseous precursor to the film too far uphill, by a mean 1.6 to 1.9 eV a molecule (47% to 57% of the mean size). Their spread doesn't show this error, and how it's shared among the steps is unknown.", "A random 75 early fragments were searched again, about three times as hard and from another seed. In rev-vdW-DF2 that found a state over 0.1 eV lower (3% of a mean formation energy) in 6 of them, by at most 0.8 eV. The larger ones among them had had about 50 to 65 starts on PET-MAD, where later ones have 112."], "formation_energy_eV": {"reaction": "Sc(solid) + 5 CH4(g) → Sc(Cp)* + 7.5 H2(g)", "rev-vdW-DF2": 4.53, "r²SCAN+rVV10": 5.07, "optB88-vdW": 4.44, "RPBE": 5.86, "range": "1.42 eV, 29% of their mean size (0.63 eV without RPBE)", "signs": "agree"}, "in_rev-vdW-DF2": {"bonded": "Sc to 4 Sc and 1 Si; C to 1 Sc (×2); H to 1 Sc (×2)", "bonds_to_the_slab_Å": {"Sc1–Si(s)": [2.6], "Sc1–Sc(s)": [3.3, 3.31, 3.42, 3.42], "C6–Sc(s)": [2.73], "H7–Sc(s)": [2.29], "C8–Sc(s)": [2.71], "H9–Sc(s)": [2.27]}, "own_bonds_Å": {"Sc1–C2": 2.48, "Sc1–C4": 2.46, "C2–C4": 1.42, "Sc1–C6": 2.43, "C4–C6": 1.43, "Sc1–C8": 2.43, "C6–C8": 1.45, "Sc1–C10": 2.46, "C2–C10": 1.42, "C8–C10": 1.43}, "bader_charge_e": 0.05, "bader_charges_e": {"Sc1": 0.98, "C2": -0.15, "C4": -0.16, "C6": -0.28, "C8": -0.28, "C10": -0.16}, "work_function_eV": {"clean": 2.93, "with_it": 3.03}, "d_band_centre_of_the_bonded_atoms_when_clean_eV": 1.38, "moment_of_the_cell_μB": 0.01, "largest_move_of_a_slab_atom_Å": 0.08, "wavenumbers_cm-1": "58 67 94 103 120 170 248 256 318 579 583 749 752 779 816 836 876 913 929 982 1025 1045 1086 1195 1294 1348 1385 1395 2861 2875 3112 3128 3135", "poses_and_their_eV_above_it_on_the_structures_mesh": [["Sc to 4 Sc and 1 Si; C to 1 Sc (×2); H to 1 Sc (×2)", 0.0], ["Sc to 4 Sc and 1 Si; C to 1 Sc; H to 1 Sc", 0.08], ["Sc to 4 Sc and 1 Si; C to 1 Sc", 0.08]], "structure_Å": "Sc1 0.00 0.00 2.10; C2 0.73 -0.71 4.36; H3 0.24 -0.27 5.23; C4 1.87 -0.18 3.70; H5 2.42 0.72 3.98; C6 2.16 -1.01 2.57; H7 3.15 -1.09 2.09; C8 1.18 -2.08 2.55; H9 1.36 -3.05 2.07; C10 0.31 -1.87 3.67; H11 -0.54 -2.50 3.94; Si(s) 0.10 -0.08 -0.49; Sc(s) -2.59 -0.06 0.05; Sc(s) 2.75 -0.08 0.07; Sc(s) 0.32 -2.73 0.07; Sc(s) -0.15 2.60 0.05"}, "run_times": ["a search for a fragment's poses with the learned potential PET-MAD (75 atoms): 412 s on 16 vCPUs (AMD EPYC).", "relaxations with a learned potential, and not DFT (75 atoms): 18 s on one shared H100.", "rev-vdW-DF2 relaxation of a slab, 6 runs (64 to 75 atoms): 66 to 1,715 s each on 16 vCPUs (AMD EPYC, Intel Xeon).", "rev-vdW-DF2 single point on a slab, with a search for lower electronic states, 4 runs (64 to 75 atoms): 26 to 1,542 s each on 16 vCPUs (AMD EPYC, Intel Xeon).", "r²SCAN+rVV10 single point on a slab, with a search for lower electronic states, 2 runs (64 to 75 atoms): 99 to 405 s each on 16 vCPUs (AMD EPYC).", "optB88-vdW single point on a slab, with a search for lower electronic states, 2 runs (64 to 75 atoms): 34 to 386 s each on 16 vCPUs (AMD EPYC).", "RPBE single point on a slab, with a search for lower electronic states, 2 runs (64 to 75 atoms): 48 to 238 s each on 16 vCPUs (AMD EPYC, Intel Xeon).", "rev-vdW-DF2 force constants of an adsorbate by finite differences in the DFT code, 2 runs (75 atoms): 1,226 to 1,535 s each on 16 vCPUs (Intel Xeon)."]}